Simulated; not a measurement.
{"fragment": "CH3N(CH2)CH2CH2N(CH3)CH3", "formula": "C6H15N2", "covered_by": "AlCl*, 4 in the cell, or 4.4 a nm²", "face": "CoAl(110)", "about": "Part of a network of reactions for the thermal atomic layer deposition of CoAl on itself. The slab was cut from the crystal at rev-vdW-DF2's lattice (a = 2.839 Å), and is 6.2 Å thick, with its lowest 50% of atoms held and Al and Co outermost. It's the face that NiAl and RhAl have lowest in rev-vdW-DF2, and its surface energy is 5% above that of CoAl's own lowest, (210), at the middle of the film's range of chemical potentials. In rev-vdW-DF2's tests of this slab with Cl, CO and an adatom, a finer k-mesh than the energies' moved an energy of adsorption by up to 0.02 eV (0.8%), a wider cell (where the site was the same) by 0.006 eV (0.3%), and more held layers by 0.04 eV (1.9%), where the percentages are of those energies' mean size. The clean slab has no moment in rev-vdW-DF2, but r²SCAN+rVV10 has a magnetic state that is 41 meV an atom lower, which isn't used.", "method": "Plane-wave PAW DFT in our DFT code. rev-vdW-DF2 made the structures and vibrations, from starts that learned potentials proposed, and r²SCAN+rVV10, optB88-vdW and RPBE are single points on those structures. optB88-vdW is close kin to rev-vdW-DF2, so their agreement shows little. RPBE has no dispersion, so it binds large fragments too weakly, to the slab and to each other. A star marks what is adsorbed. Energies are electronic, with no zero-point energy unless they say so. PET-MAD ran with D3 dispersion. The slab is Al32Co32, with its lowest 32 atoms held, in a cell of 0.91 nm² by 27.5 Å, with a dipole correction. Its k-mesh is 2×2 shifted for structures and 3×3 shifted for energies, which are extrapolated from a Gaussian smearing of 0.2 eV. Each energy had a search for lower electronic states. rev-vdW-DF2's also tested for a magnet, and the other methods have spin only where it found one. In a bond or a structure the slab's atoms are marked (s) and the layer's (l), and z is from the slab's highest atom under the layer alone. Atoms count as bonded within 1.22 times the sum of their covalent radii plus 0.1 Å, and hollows of different stacking aren't told apart. Wavenumbers are with the slab held still, so by the reduced mass the stretch of a bond to one of its atoms is too low, by up to about half where that atom is much the lighter. The layer is held still too, so the stretch of a heavy atom's bond to one of its light atoms can be several times too low. The layer's copies are spectators, and whatever the equation names is added to them. Every structure has that same count, which stay whole on the slab but are arranged anew, and its energy is taken against the layer alone, as its own search arranged it, which needn't be the lowest way. What is added can squeeze the spectators into the rest of a small cell, which can cost more than on a wide face at this coverage. Only a metal atom that is added, bare or in a complex, may bond to spectators, and not if one of its ligands is their like. Any other bond to one counts as another species, and so as another step. Whether such a layer would form, or last at a process's temperature, isn't tested here.", "the_layer_alone_in_rev-vdW-DF2": {"copies_by_their_bonds": {"Al to 2 Al and 2 Co": 4}}, "known_errors": ["Against 9 binding energies of H, O and small molecules on Ru, Rh and Ir, derived from measurements, the mean absolute error was 0.33 eV (29% of the mean size) in rev-vdW-DF2, 0.49 (43%) in r²SCAN+rVV10, 0.33 (29%) in optB88-vdW and 0.29 (25%) in RPBE. In rev-vdW-DF2, all of them were too strong. RPBE's error is mostly that of NH₃ and two alkanes, which it binds too weakly or not at all. In rev-vdW-DF2, 7 differences between them of over 0.2 eV (0.61 on average) were 25% off, and 100% had the right sign. So rev-vdW-DF2 missed our pass mark (0.2 eV and 25%, with differences under 50% off and 85% right in sign). Trends between faces are barely tested. No measured case had a halogen, a precursor or a large ligand, or was on Mo or a compound.", "That check is of clean faces. Among spectators only two values were checked, water's binding among O on Ru and CO's barrier to burning among O on Rh (with 0.44 of a layer, against the measured 0.5), and the mean absolute error was 0.18 eV (20% of the mean size) in rev-vdW-DF2, 0.33 (37%) in r²SCAN+rVV10, 0.18 (21%) in optB88-vdW and 0.27 (30%) in RPBE. These are too few for a pass.", "A lower arrangement may exist. A fragment that is no step's reactant has seldom had such a start.", "Of 161 random states and tops on covered faces, a search twice as long from another seed found one lower by over 0.1 eV for 29 (18%), by 1.12 eV at most, and only a higher one for 25. It found one for 1 of the 2 that had none.", "In 14 random cases with no spin in the narrower cells, VASP's r²SCAN+rVV10 gave the saddles' heights over their two ends within 0.008 eV of this program's on average (1.0% of their mean size), and 0.04 eV at worst."], "search": "The learned potential PET-MAD relaxed 72 starts, and then 32 changes to the lowest. Some were set aside, as it bonded to a spectator (20 starts); it broke up (3 starts); a spectator rose out of contact with the slab (1 start); a spectator broke up (1 start). Another learned potential relaxed the lowest again. DFT relaxed 5 of the proposed structures.", "reaction": "6 CH4(g) + 2 NH3(g) → CH3N(CH2)CH2CH2N(CH3)CH3* + 7.5 H2(g)", "its_energy_eV": {"covered": {"rev-vdW-DF2": 4.94, "r²SCAN+rVV10": 5.59, "optB88-vdW": 4.82, "RPBE": 8.14, "range": "3.32 eV, 57% of their mean size (0.77 eV without RPBE)", "signs": "agree"}, "clean": {"rev-vdW-DF2": 4.7, "r²SCAN+rVV10": 5.22, "optB88-vdW": 4.71, "RPBE": 7.82}}, "rise_from_the_clean_face_eV": {"rev-vdW-DF2": 0.24, "r²SCAN+rVV10": 0.37, "optB88-vdW": 0.11, "RPBE": 0.32, "range": "0.26 eV, 100% of their mean size (0.26 eV without RPBE)", "signs": "agree"}, "in_rev-vdW-DF2": {"bonded": "C to 1 Al and 2 Co; H to 1 Co; N to 1 Al", "bonded_on_the_clean_face": "C to 1 Al and 2 Co; H to 1 Co; N to 1 Al", "bonds_to_the_slab_Å": {"C1–Co(s)": [2.04, 2.15], "C1–Al(s)": [2.48], "H3–Co(s)": [1.68], "N4–Al(s)": [2.11]}, "own_bonds_Å": {"C1–H3": 1.19, "C1–N4": 1.51, "N4–C5": 1.49, "N4–C9": 1.49, "C9–C12": 1.53, "C12–N15": 1.46, "N15–C16": 1.46, "N15–C20": 1.46}, "bader_charge_e": -0.53, "bader_charges_e": {"C1": -0.14, "N4": -1.1, "C5": 0.25, "C9": 0.27, "C12": 0.34, "N15": -0.95, "C16": 0.33, "C20": 0.33}, "work_function_eV": {"the_layer_alone": 5.86, "with_it": 4.76}, "wavenumbers_cm-1": "37 56 70 99 111 140 166 234 238 254 270 287 312 363 402 417 443 463 516 609 655 736 779 866 906 957 1002 1027 1032 1056 1079 1087 1113 1137 1162 1189 1245 1252 1273 1292 1328 1362 1385 1394 1404 1419 1426 1432 1442 1442 1448 1450 1459 1524 2031 2792 2823 2832 2853 2878 2910 2961 2978 2980 2986 3005 3021 3031 3038", "to_the_nearest_spectators_Å": ["H13–Cl(l) 3.08", "H2–Al(l) 3.23", "C9–Al(l) 3.33"], "structure_Å": "C1 0.00 0.00 1.48; H2 -0.85 0.23 2.16; H3 0.46 1.10 1.45; N4 1.04 -0.77 2.25; C5 1.83 0.12 3.15; H6 1.16 0.59 3.89; H7 2.32 0.90 2.55; H8 2.59 -0.48 3.67; C9 0.46 -1.90 3.04; H10 0.00 -2.59 2.30; H11 1.30 -2.41 3.52; C12 -0.65 -1.60 4.04; H13 -1.05 -2.59 4.35; H14 -1.50 -1.09 3.54; N15 -0.26 -0.80 5.20; C16 -1.44 -0.36 5.94; H17 -2.02 -1.21 6.35; H18 -1.13 0.28 6.77; H19 -2.10 0.22 5.28; C20 0.66 -1.52 6.07; H21 1.58 -1.78 5.55; H22 0.21 -2.46 6.47; H23 0.93 -0.87 6.92; Al(s) 1.81 -1.25 0.35; Co(s) -0.65 -1.02 -0.17; Co(s) 0.82 1.07 -0.19; Cl(l) -3.21 -4.72 3.79; Al(l) -3.26 2.35 1.77; Al(l) 1.96 -4.55 1.70"}, "run_times": ["a search for a fragment's layers with the learned potential PET-MAD (84 atoms): 1,362 s on 16 vCPUs (AMD EPYC).", "anneals by molecular dynamics, and relaxations with a learned potential, and not DFT (72 atoms): 92 s on one shared H100.", "relaxations with a learned potential, and not DFT, 2 runs (72 to 95 atoms): 1 to 2 s each on one shared H100.", "rev-vdW-DF2 relaxation of a slab in our DFT code, 10 runs (72 to 95 atoms): 36 to 367 s each on 16 vCPUs (AMD EPYC, Intel Xeon).", "rev-vdW-DF2 single point on a slab in our DFT code, with a search for lower electronic states, 4 runs (72 to 95 atoms): 20 to 1,081 s each on 16 vCPUs (AMD EPYC).", "a search for a fragment's poses with the learned potential PET-MAD (87 atoms): 647 s on 16 vCPUs (Intel Xeon).", "a search for a fragment's poses among spectators with the learned potential PET-MAD (95 atoms): 453 s on 16 vCPUs (Intel Xeon).", "r²SCAN+rVV10 single point on a slab in our DFT code, with a search for lower electronic states, 2 runs (72 to 95 atoms): 126 to 363 s each on 16 vCPUs (AMD EPYC, Intel Xeon).", "optB88-vdW single point on a slab in our DFT code, with a search for lower electronic states, 2 runs (72 to 95 atoms): 27 to 148 s each on 16 vCPUs (AMD EPYC, Intel Xeon).", "RPBE single point on a slab in our DFT code, with a search for lower electronic states, 2 runs (72 to 95 atoms): 25 to 27 s each on 16 vCPUs (AMD EPYC).", "rev-vdW-DF2 force constants of an adsorbate by finite differences in our DFT code, 4 runs (95 atoms): 482 to 872 s each on 16 vCPUs (AMD EPYC, Intel Xeon)."]}